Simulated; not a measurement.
{"what": "The passage of one Mo atom through monolayer GaSe with no defect.", "series": ["Metals through monolayer GaSe with no defect (the metal changes)", "Mo through openings in monolayer GaSe (the opening changes)", "Mo through sheets with no defect (the sheet changes)"], "method": "Plane-wave PAW DFT in our DFT code, with a smooth cutoff about 450 eV, Gaussian smearing of 0.01 eV, a dipole correction and a search for lower electronic states at each minimum and top. Structures, and every value that names no other method, are from r²SCAN+rVV10 on Γ alone, at its own lattice constant. The values of HSE06+rVV10, rev-vdW-DF2, RPBE are single points at those structures, and not their own minima or saddles. HSE06's rVV10 has our DFT code's own fitted damping. RPBE has no dispersion. Each value under energies includes the change that r²SCAN+rVV10 gave on a Γ-centred 3×3 k-mesh. The periodic cell is neutral, with one guest, and the sheet free-standing, with no substrate, metal film or field. Energies are static, with no zero-point or thermal terms, and with collinear spin and no spin–orbit coupling.", "search": "The learned potential PET-MAD-S 1.6 proposed the structures: it dropped the atom on up to ten spots of each face (or of one, where they're alike) and put it at 16 random places in the sheet, all within 2.8 Å of the cell's middle, and relaxed 5 ways through, of which 1 had its minima relaxed in DFT. The minima and tops given here were then relaxed in r²SCAN+rVV10, with every atom free and the cell fixed, the tops by a climbing elastic band. The atom was also dropped on any of the usual sites that those lacked in r²SCAN+rVV10 itself. The path is the lowest over all those hops, which may be joined through copies by symmetry. Hops that looked far lower than the highest weren't climbed. No path was tried on which the atom stays behind in place of one of the sheet's, so a lower route may exist.", "lab_check": "The barriers are unchecked, as we found no measured one for a metal's passage through a known opening. Against related measurements, mostly on supported sheets or bulk crystals, r²SCAN+rVV10 missed two of our marks. Taking a top under the free atom's energy plus 0.3 eV as passable, it gave 4 of 5 reported outcomes (3 of them inferred with DFT's help), but not the only one that was blocked, Au at bilayer silica. For K on graphene it gave a binding 46% (0.46 eV) stronger, and a height just over 7% lower, than those on graphite, against marks of 25% and 7%. It met our marks on 6 bond lengths in graphene's holes (1.2% off on average; 4 are EXAFS fits of N-doped carbon powders) and on adatoms' sites and magnetism (5 of 6 right, but not Co's site).", "known_errors": "The search can miss a lower path or minimum. A second one, with other random starts and twice the effort, moved 5 of 58 random cases' barriers by over 0.1 eV: one down by 0.4 eV (53%), and four up by 8 to 14%. Another learned potential led DFT to a barrier over 0.1 eV lower in 2 of 27 (by 4 to 5%), and to such a deeper minimum in 1 of 28 (by 7% of its binding). Cells about twice as large moved 10 barriers by 0.05 eV on average (1.5% of their mean, but 45% of the smallest), and their binding energies by up to 7%, though the cases that depend most on the k-mesh weren't among them. In 4 cases VASP, on the same structures, differed by up to 0.02 eV in the barrier (at most 8%) and up to 0.13 eV in the binding energy (29% of that one).", "definitions": "A minimum counts if the guest has pulled none of the sheet's atoms from its place, or else only where no other was found. A landing is the lowest such one that an atom dropped from that side relaxed into, which can lie within the sheet, or at which the proposed paths stopped at over 2.9 Å from the middle on that side, if the way from there has the same top. A barrier is the path's top over that landing, so it leaves out the energy to get away again afterwards. The binding energy is the free atom's and the empty sheet's, less that of the deepest minimum that counts, which needn't lie on the path. A height is over the sheet's middle plane, as that lies about the atom. The solid metal is bcc Mo. An atom is out of its place if it has lost over half of its bonds or, except at a landing, if the guest has taken its site. Such exchanges weren't searched for, and can lie much deeper.", "doubts": ["Some of these results are doubtful; see the notes after them."], "empty_sheet": {"cell": "Ga32Se32", "unstrained_lattice_constant_A": 3.751, "faces_are_alike": true, "widest_straight_channel_radius_to_the_nuclei_A": 2.17, "cell_moment_muB": {"r²SCAN+rVV10": 0.0, "HSE06+rVV10": 0.0, "rev-vdW-DF2": 0.0, "RPBE": 0.0}, "highest_filled_and_lowest_empty_level_from_the_upper_vacuum_eV": {"r²SCAN+rVV10": [-6.15, -3.47], "HSE06+rVV10": [-6.45, -3.37]}}, "free_atom_moment_muB": {"r²SCAN+rVV10": 6.0, "HSE06+rVV10": 6.0, "rev-vdW-DF2": 6.0, "RPBE": 6.0}, "outcome": "A trap lies on the path, out of which the atom has to climb about 2.6 eV in r²SCAN+rVV10, more than the barrier from above. In r²SCAN+rVV10 the cell's moment is 6 μB at the upper landing and 4 at the top, so the barrier assumes that the spin changes freely on the way.", "energies": {"barrier_from_above_eV": {"r²SCAN+rVV10": 0.42, "HSE06+rVV10": 0.31, "rev-vdW-DF2": 0.2, "RPBE": 0.36}, "binding_energy_eV": {"r²SCAN+rVV10": 2.86, "HSE06+rVV10": 3.0, "rev-vdW-DF2": 3.61, "RPBE": 2.69}, "top_over_the_free_atom_eV": {"r²SCAN+rVV10": -0.22, "HSE06+rVV10": -0.38, "rev-vdW-DF2": -0.66, "RPBE": 0.05}, "top_over_the_deepest_minimum_eV": {"r²SCAN+rVV10": 2.64, "HSE06+rVV10": 2.62, "rev-vdW-DF2": 2.95, "RPBE": 2.74}, "deepest_minimum_over_the_solid_metal_eV": {"r²SCAN+rVV10": 3.13}, "top_over_the_solid_metal_eV": {"r²SCAN+rVV10": 5.77}}, "agreement": {"barrier_from_above": "The 4 functionals span 0.22 eV (52% of r²SCAN+rVV10's value), and agree on the sign.", "binding_energy": "The 4 functionals span 0.92 eV (32% of r²SCAN+rVV10's value), and agree on the sign.", "top_over_the_free_atom": "The 4 functionals span 0.71 eV (323% of r²SCAN+rVV10's value), and differ in sign."}, "landing_from_above": {"height_A": 4.4, "nearest_neighbours_A": {"Se": [2.93, 2.93, 2.93]}, "guest_hirshfeld_moment_muB": 5.05, "guest_bader_charge_e": 0.35, "largest_move_of_a_sheet_atom_A": 0.05, "cell_moment_muB": {"r²SCAN+rVV10": 6.0, "HSE06+rVV10": 6.0, "rev-vdW-DF2": 6.0, "RPBE": 6.0}, "highest_filled_and_lowest_empty_level_from_the_upper_vacuum_eV": {"r²SCAN+rVV10": [-4.29, -3.47], "HSE06+rVV10": [-4.2, -3.32]}}, "deepest_minimum": {"height_A": 0.0, "nearest_neighbours_A": {"Ga": [2.54, 2.54, 2.54, 2.54, 2.54, 2.54], "Se": [2.86, 2.86]}, "guest_hirshfeld_moment_muB": 1.28, "guest_bader_charge_e": 0.19, "largest_move_of_a_sheet_atom_A": 0.48, "cell_moment_muB": {"r²SCAN+rVV10": 2.0, "HSE06+rVV10": 2.0, "rev-vdW-DF2": 2.0, "RPBE": 2.0}, "highest_filled_and_lowest_empty_level_from_the_upper_vacuum_eV": {"r²SCAN+rVV10": [-5.38, -4.24], "HSE06+rVV10": [-5.73, -3.99]}}, "top_of_the_path": {"height_A": -3.86, "nearest_neighbours_A": {"Ga": [2.65], "Se": [2.75, 2.75, 2.75]}, "guest_hirshfeld_moment_muB": 3.87, "guest_bader_charge_e": 0.59, "largest_move_of_a_sheet_atom_A": 0.14, "cell_moment_muB": {"r²SCAN+rVV10": 4.0, "HSE06+rVV10": 4.0, "rev-vdW-DF2": 4.0, "RPBE": 4.0}, "about_the_moments": "On the finer k-mesh r²SCAN+rVV10 gives the cell 4.22 μB, so these moments, and the splitting of any levels, come partly from the coarser one.", "highest_filled_and_lowest_empty_level_from_the_upper_vacuum_eV": {"r²SCAN+rVV10": [-4.06, -3.89], "HSE06+rVV10": [-4.17, -3.68]}, "energy_of_bending_the_sheet_alone_eV": 0.2}, "path": {"about": "From above to below, in r²SCAN+rVV10, without the finer mesh. Energies count from the landing from above, and the images' include the smearing's entropy.", "steps": [{"minimum_eV": 0.0, "height_A": 4.4, "nearest_neighbours_A": {"Se": [2.93, 2.93, 2.93]}}, {"hop": "climbed", "top_eV": 0.38, "images_height_A": [4.4, 4.55, 3.86, 3.37, 2.64, 2.65, 2.5], "images_eV": [0.0, 0.1, 0.38, -0.38, -0.47, -1.25, -1.43], "images_cell_moment_muB": [6.0, 6.0, 4.0, 4.0, 4.0, 2.0, 0.0]}, {"minimum_eV": -1.43, "height_A": 2.5, "nearest_neighbours_A": {"Se": [2.22, 2.74, 2.74], "Ga": [2.49, 2.49, 2.74]}}, {"hop": "not climbed, as it looked far lower than the highest"}, {"minimum_eV": -2.22, "height_A": 0.0, "nearest_neighbours_A": {"Ga": [2.54, 2.54, 2.54, 2.54, 2.54, 2.54], "Se": [2.86, 2.86]}}, {"hop": "climbed", "top_eV": -0.27, "images_height_A": [0.0, -0.06, -0.38, -0.49, -0.97, -2.07, -2.5], "images_eV": [-2.22, -1.73, -0.97, -0.97, -0.68, -0.27, -1.43], "images_cell_moment_muB": [2.0, 2.0, 0.0, 0.0, 0.0, 2.0, 0.0]}, {"minimum_eV": -1.43, "height_A": -2.5, "nearest_neighbours_A": {"Se": [2.22, 2.74, 2.74], "Ga": [2.49, 2.49, 2.74]}}, {"hop": "climbed", "top_eV": 0.38, "images_height_A": [-2.5, -2.64, -2.62, -3.39, -3.86, -4.56, -4.4], "images_eV": [-1.43, -1.25, -0.47, -0.38, 0.38, 0.1, 0.0], "images_cell_moment_muB": [0.0, 2.0, 4.0, 4.0, 4.0, 6.0, 6.0]}, {"minimum_eV": 0.0, "height_A": -4.4, "nearest_neighbours_A": {"Se": [2.93, 2.93, 2.93]}}]}, "structures": {"about": "Cartesian positions in Å, from r²SCAN+rVV10, of the guest and of 24 of the sheet's atoms about its way.", "cell": [[15.003, 0.0, 0.0], [-7.501, 12.993, 0.0], [0.0, 0.0, 19.0]], "empty": ["Ga 0.00 2.17 1.22", "Ga 0.00 2.17 -1.22", "Se 1.88 1.08 2.37", "Se 1.88 1.08 -2.37", "Ga 1.88 -1.08 1.22", "Ga 1.88 -1.08 -1.22", "Se 3.75 -2.17 2.37", "Se 3.75 -2.17 -2.37", "Ga -3.75 -4.33 1.22", "Ga -3.75 -4.33 -1.22", "Ga -5.63 -1.08 1.22", "Ga -5.63 -1.08 -1.22", "Se -3.75 -2.17 2.37", "Se -3.75 -2.17 -2.37", "Ga -3.75 2.17 1.22", "Ga -3.75 2.17 -1.22", "Se -1.88 1.08 2.37", "Se -1.88 1.08 -2.37", "Ga 0.00 -4.33 1.22", "Ga 0.00 -4.33 -1.22", "Ga -1.88 -1.08 1.22", "Ga -1.88 -1.08 -1.22", "Se 0.00 -2.17 2.37", "Se 0.00 -2.17 -2.37"], "landing_from_above": ["Mo 0.00 0.00 4.41", "Ga 0.00 2.17 1.22", "Ga 0.00 2.17 -1.21", "Se 1.86 1.07 2.41", "Se 1.88 1.08 -2.36", "Ga 1.88 -1.09 1.22", "Ga 1.88 -1.08 -1.21", "Se 3.75 -2.17 2.38", "Se 3.75 -2.17 -2.37", "Ga -3.75 -4.33 1.21", "Ga -3.75 -4.33 -1.22", "Ga -5.63 -1.08 1.22", "Ga -5.63 -1.08 -1.22", "Se -3.75 -2.17 2.38", "Se -3.75 -2.17 -2.37", "Ga -3.77 2.18 1.21", "Ga -3.77 2.18 -1.23", "Se -1.86 1.07 2.41", "Se -1.88 1.08 -2.36", "Ga 0.00 -4.35 1.21", "Ga 0.00 -4.35 -1.23", "Ga -1.88 -1.09 1.22", "Ga -1.88 -1.08 -1.22", "Se 0.00 -2.14 2.41", "Se 0.00 -2.17 -2.36"], "deepest_minimum": ["Mo 0.00 -2.16 0.00", "Ga 0.00 2.14 1.22", "Ga 0.00 2.14 -1.22", "Se 1.89 1.12 2.41", "Se 1.89 1.11 -2.41", "Ga 1.82 -1.11 1.43", "Ga 1.82 -1.12 -1.43", "Se 3.79 -2.17 2.41", "Se 3.79 -2.17 -2.41", "Ga -3.73 -4.32 1.22", "Ga -3.73 -4.32 -1.22", "Ga -5.63 -1.08 1.21", "Ga -5.63 -1.08 -1.21", "Se -3.79 -2.17 2.41", "Se -3.79 -2.17 -2.41", "Ga -3.76 2.16 1.21", "Ga -3.76 2.16 -1.21", "Se -1.89 1.12 2.41", "Se -1.89 1.12 -2.41", "Ga 0.00 -4.27 1.43", "Ga 0.00 -4.26 -1.43", "Ga -1.82 -1.12 1.43", "Ga -1.82 -1.12 -1.43", "Se 0.00 -2.17 2.86", "Se 0.00 -2.17 -2.86"], "top_of_the_path": ["Mo -1.87 -1.08 -3.89", "Ga 0.02 2.18 1.22", "Ga 0.04 2.20 -1.21", "Se 1.88 1.08 2.39", "Se 1.88 1.08 -2.39", "Ga 1.89 -1.07 1.22", "Ga 1.93 -1.07 -1.21", "Se 3.75 -2.17 2.39", "Se 3.77 -2.16 -2.38", "Ga -3.75 -4.35 1.22", "Ga -3.76 -4.38 -1.21", "Ga -5.64 -1.07 1.22", "Ga -5.68 -1.07 -1.21", "Se -3.75 -2.16 2.34", "Se -3.87 -2.23 -2.38", "Ga -3.77 2.18 1.22", "Ga -3.79 2.20 -1.21", "Se -1.88 1.08 2.34", "Se -1.88 1.22 -2.38", "Ga 0.00 -4.35 1.22", "Ga 0.01 -4.39 -1.21", "Ga -1.88 -1.08 1.19", "Ga -1.87 -1.08 -1.24", "Se 0.00 -2.16 2.34", "Se 0.12 -2.23 -2.38"]}, "notes_on_the_results": {"doubts": ["The top is a crossing of two electronic states, and not a smooth saddle. Other functionals would put that crossing elsewhere, so their single points there are probably too low."]}, "run_times": ["relaxation with r²SCAN+rVV10 in our DFT code (4 atoms): 10 s on 8 vCPUs (AMD EPYC).", "starting structures, relaxed by the learned potential PET-MAD-S 1.6 (64 atoms): 26 s on 4 vCPUs (AMD EPYC).", "r²SCAN+rVV10 relaxations in our DFT code, with searches for lower electronic states, 10 runs (64 to 65 atoms): 45 to 556 s each on 16 vCPUs (AMD EPYC).", "a search for resting places and paths, by the learned potential PET-MAD-S 1.6 (65 atoms): 710 s on 8 vCPUs (Intel Xeon).", "r²SCAN+rVV10 climbing elastic band in our DFT code, with a search for lower electronic states at its top, 3 runs (65 atoms): 1,157 to 2,033 s each on 16 vCPUs (AMD EPYC).", "single points in our DFT code, with searches for lower electronic states, by r²SCAN+rVV10, rev-vdW-DF2, RPBE, 5 runs (1 to 65 atoms): 29 to 632 s each on 16 vCPUs (AMD EPYC).", "HSE06+rVV10 single point in our DFT code, started from r²SCAN+rVV10's, with searches for lower electronic states, 5 runs (1 to 65 atoms): 16 to 28 s each on one H200.", "single points in our DFT code, with searches for lower electronic states, by r²SCAN+rVV10 (64 atoms): 50 s on 16 vCPUs (AMD EPYC).", "r²SCAN+rVV10 relaxation of the solid metal in our DFT code (1 atoms): 9 s on 8 vCPUs (AMD EPYC)."]}